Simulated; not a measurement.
{"material": "amorphous SiO₂/largely crystalline HfO₂ with an oxide layer of 50% Gd and 50% Sm, at 3.6×10¹⁴ cations/cm²", "family": "thinner and thicker dipole layers between amorphous silica and largely crystalline hafnia", "design": {"dopant": "Sm", "codopant": "Gd", "share": 50, "cations": 4}, "added_cations_1e14_per_cm2": {"Gd": 1.81, "Sm": 1.81}, "method": "Learned potentials made this structure. NEP89 quenched the two films, and PET-MAD relaxed them, and then, with every mass set to 25 u, melted the middle of the stack at 5000 K, held it at 3200 K for 4.5 ps, cooled it to 1400 K in 9 ps and then to 100 K, and relaxed it. r²SCAN in VASP at 420 eV (PAW, Γ point, dipole correction) then relaxed it for up to 12 steps, towards 0.12 eV/Å. Atoms tagged 0 stayed where the potentials put them, and those tagged 2 moved as one body. A threshold shift is the vacuum step of a blank, which is the same stack with a layer of HfO₂, less this stack's. The learned potential is poor for open 4f shells, so it melted Y in place of Gd, and only the DFT relaxation tells the two apart. There Gd is trivalent, with its 4f electrons held in the core, so their levels are left out of the gap. The learned potential is poor for open 4f shells, so it melted Y in place of Sm, and only the DFT relaxation tells the two apart. There Sm is trivalent, with its 4f electrons held in the core, so their levels are left out of the gap. Our DFT code has no PAW file of Eu, Gd or Yb with 4f in the core, so VASP calculated these cells. The undoped ones are our DFT code's. The blank's layer has as many cations as this one. What HSE06 adds to the blank is taken from a blank with eight. No cell was tested for whether bonds still join the silica to the hafnia.", "check_against_measurements": "At this dose the method failed its check. With La, Al and Y, mean shifts from the blank were 0.165 V off, where predicting no shift gives 0.166, though the three came out in the measured order. From the stack with no layer, which wasn't the check's zero, they were 0.05 V off. The measured values were interpolated or scaled from other doses, and the other elements and quantities are unchecked at this one. Measured with Gd alone, in other stacks: about −0.35 V from a cap of unknown dose, though +0.11 V without the gate's silicon overlayer (Caraveo-Frescas et al., Applied Physics Letters, 2012). No measured shift was compared for Sm.", "limits": "There is no silicon channel, gate metal or fixed charge, and the layer was put at the interface by hand. The potentials have no explicit long-range electrostatics. PET-MAD's energies favour large dipoles more than r²SCAN's do, so it probably exaggerates differences between layers. The slab's free faces can set its gap. The melt's height is fixed by an assumed volume for each oxide, which the added thickness mostly repeats.", "note": "This is one small glass. Its step scatters from glass to glass by 0.6 to 1.2 V, depending on the layer, so only the mean of many is a prediction. A state's shares are of its weight inside VASP's PAW spheres, and another division would give other shares.", "caution": "Some of these results are doubtful; see the notes after them.", "zero_of_the_shifts": "The blank only adds HfO₂ to HfO₂, which should shift nothing, yet its vacuum step lies 0.21 ± 0.05 V from that of the stack with no layer, for an unknown cause. So the zero of these shifts is unsure by about that much, and those from the blank were mostly more negative than the measured ones.", "threshold_shift_of_all_cells_V": {"mean": -0.301, "standard_error": 0.076, "cells": 128, "mean_from_the_stack_with_no_layer": -0.088}, "r2SCAN": {"vacuum_step_hafnia_less_silica_eV": -0.881, "slab_gap_eV": 4.23, "highest_filled_state_shares": {"Si": 0.0, "O": 0.92, "Hf": 0.05, "Gd": 0.03, "Sm": 0.0}, "lowest_empty_state_shares": {"Si": 0.0, "O": 0.14, "Hf": 0.86, "Gd": 0.0, "Sm": 0.0}, "threshold_shift_V": -0.3, "largest_force_left_eV_per_angstrom": 0.192, "dopants": {"Gd": {"effective_coordination_number": 5.0, "oxygen_bond_angstrom": 2.293, "share_of_its_oxygens_on_Si": 0.45, "share_of_its_oxygens_on_Hf": 0.64}, "Sm": {"effective_coordination_number": 5.28, "oxygen_bond_angstrom": 2.338, "share_of_its_oxygens_on_Si": 0.5, "share_of_its_oxygens_on_Hf": 0.5}}, "Si_O_Si_bridges": 45, "oxygens_on_one_Si": 6, "O_O_bonds": 0}, "structure_from_the_learned_potentials": {"cell_angstrom": [10.5, 10.5, 28.0], "elements": "Si Si O O O Si O Si Si O O Si O O Si O O O O O O Si O O Si Si Si Si O O O Si O O O O Si O Si O O O O O Si O O O Si O O Si O Si O O Si O O O Si O Si O O O O O Si O Si O O O O Hf O Hf O Hf O O Hf O Hf Hf O O Hf O O O Hf O Hf O Hf O O O Hf O Hf O Hf Hf O Hf O O O O O O O O O O O O Hf O O O O Hf Hf O O Hf O O O Hf Hf Hf O Hf O O Hf O O O Gd O Sm Gd O O Sm O O O", "tags": "0110110001000111101101101011110110011101111111001001001110100000110001002121111122221222211212122111112211122121112121212212121212222122211122111111111111", "positions_angstrom": [[5.265, 9.789, 6.347], [7.598, 5.738, 9.438], [1.039, 6.591, 13.522], [4.364, 3.748, 6.752], [8.596, 5.042, 10.515], [1.318, 5.107, 12.936], [2.082, 4.79, 7.402], [4.171, 7.804, 8.36], [0.012, 1.104, 7.074], [3.628, 10.156, 12.104], [4.382, 6.175, 8.08], [0.307, 8.926, 6.082], [2.952, 1.602, 7.557], [9.836, 2.598, 10.693], [9.302, 9.018, 11.398], [9.892, 2.063, 13.231], [6.898, 6.302, 13.11], [5.263, 8.869, 7.724], [8.931, 3.582, 15.329], [9.181, 0.15, 11.411], [6.665, 4.502, 8.872], [3.901, 8.586, 11.481], [1.798, 2.929, 9.309], [0.81, 10.486, 6.186], [10.126, 1.425, 11.785], [8.231, 9.89, 6.319], [1.409, 8.125, 13.12], [6.724, 7.337, 11.931], [4.954, 3.616, 12.901], [1.144, 0.817, 11.807], [0.596, 0.721, 8.572], [6.164, 2.461, 12.693], [8.275, 0.995, 14.945], [3.448, 6.298, 5.711], [4.139, 8.991, 5.421], [7.873, 8.556, 12.107], [2.707, 0.834, 11.46], [6.416, 2.628, 11.05], [2.056, 1.378, 8.89], [2.569, 7.863, 11.979], [9.348, 8.338, 9.918], [2.011, 9.061, 14.29], [6.759, 6.784, 10.383], [0.302, 1.956, 17.007], [9.971, 4.202, 10.456], [3.172, 2.335, 11.781], [1.498, 8.148, 5.291], [10.365, 4.466, 8.879], [8.683, 2.376, 14.277], [6.758, 9.815, 5.66], [2.825, 8.132, 7.502], [5.808, 3.438, 9.774], [8.307, 6.558, 8.172], [2.994, 7.885, 5.894], [4.014, 8.248, 9.902], [2.9, 0.499, 9.9], [3.819, 3.825, 11.733], [8.932, 0.849, 6.711], [0.074, 8.654, 12.314], [9.318, 9.075, 5.393], [3.603, 5.219, 6.972], [0.397, 2.699, 6.963], [4.455, 2.186, 7.358], [5.073, 0.924, 6.521], [4.49, 4.236, 10.344], [0.428, 4.799, 11.61], [5.297, 2.321, 8.757], [10.45, 8.149, 7.501], [1.056, 3.74, 8.072], [5.317, 8.168, 12.13], [9.045, 8.014, 8.33], [8.076, 9.159, 7.752], [2.036, 5.612, 22.649], [3.455, 9.937, 16.899], [9.032, 5.612, 22.646], [9.207, 8.436, 16.952], [7.486, 4.567, 17.198], [3.726, 5.908, 18.534], [0.406, 7.165, 16.896], [7.438, 0.414, 18.558], [9.025, 2.803, 22.705], [2.03, 0.362, 22.655], [0.283, 1.654, 22.283], [0.286, 0.4, 20.7], [9.162, 3.224, 17.412], [9.038, 9.491, 21.186], [9.036, 0.363, 22.657], [0.282, 3.126, 20.897], [3.784, 6.902, 22.281], [1.407, 4.122, 14.16], [6.756, 6.946, 16.64], [5.533, 8.052, 22.708], [7.186, 6.014, 18.568], [5.529, 0.362, 22.642], [1.964, 8.395, 17.331], [7.291, 0.395, 20.699], [2.034, 4.24, 21.178], [9.123, 4.489, 19.084], [2.104, 4.452, 19.054], [3.021, 2.162, 15.554], [5.64, 3.447, 17.237], [5.498, 9.964, 18.876], [9.029, 4.237, 21.18], [7.27, 5.648, 20.699], [0.275, 5.847, 18.542], [3.641, 0.48, 18.627], [7.5, 3.086, 13.358], [5.526, 4.242, 21.182], [2.036, 2.804, 22.706], [8.94, 6.997, 18.449], [2.034, 8.054, 22.707], [0.31, 9.704, 17.0], [5.471, 7.134, 18.821], [1.991, 9.637, 19.026], [7.288, 8.372, 20.896], [1.96, 1.671, 18.856], [5.529, 5.61, 22.66], [9.081, 9.692, 19.008], [3.772, 0.393, 20.694], [0.386, 4.398, 17.187], [5.534, 9.484, 21.178], [5.526, 2.802, 22.706], [2.014, 7.007, 18.843], [3.785, 8.369, 20.888], [7.366, 9.571, 17.045], [3.778, 1.653, 22.275], [2.044, 3.052, 17.386], [3.781, 3.116, 20.881], [5.5, 4.556, 18.956], [7.283, 6.902, 22.283], [0.286, 8.372, 20.886], [0.288, 5.65, 20.694], [7.276, 3.122, 20.887], [0.241, 0.561, 18.526], [0.286, 6.906, 22.277], [2.035, 9.49, 21.18], [3.788, 5.646, 20.697], [5.481, 8.453, 17.091], [9.059, 1.706, 18.802], [4.232, 2.182, 17.916], [7.279, 1.656, 22.277], [9.039, 8.052, 22.709], [2.906, 4.997, 12.343], [6.996, 2.001, 17.414], [7.407, 5.407, 15.023], [5.352, 9.257, 15.199], [3.658, 0.071, 14.747], [7.306, 9.722, 14.372], [3.708, 7.34, 16.951], [5.731, 1.066, 13.344], [3.525, 4.072, 14.745], [5.669, 4.164, 15.383], [8.694, 8.21, 15.102], [3.548, 4.566, 16.935]]}, "structure_after_r2SCAN": {"cell_angstrom": [10.5, 10.5, 28.0], "elements": "Si Si O O O Si O Si Si O O Si O O Si O O O O O O Si O O Si Si Si Si O O O Si O O O O Si O Si O O O O O Si O O O Si O O Si O Si O O Si O O O Si O Si O O O O O Si O Si O O O O Hf O Hf O Hf O O Hf O Hf Hf O O Hf O O O Hf O Hf O Hf O O O Hf O Hf O Hf Hf O Hf O O O O O O O O O O O O Hf O O O O Hf Hf O O Hf O O O Hf Hf Hf O Hf O O Hf O O O Gd O Sm Gd O O Sm O O O", "tags": "0110110001000111101101101011110110011101111111001001001110100000110001002121111122221222211212122111112211122121112121212212121212222122211122111111111111", "positions_angstrom": [[5.265, 9.789, 6.347], [7.592, 5.734, 9.432], [1.015, 6.536, 13.477], [4.364, 3.748, 6.752], [8.581, 5.029, 10.508], [1.302, 5.05, 12.914], [2.082, 4.79, 7.402], [4.171, 7.804, 8.36], [0.012, 1.104, 7.074], [3.612, 10.118, 12.075], [4.382, 6.175, 8.08], [0.307, 8.926, 6.082], [2.952, 1.602, 7.557], [9.792, 2.569, 10.639], [9.282, 8.985, 11.367], [9.872, 1.922, 13.164], [6.922, 6.356, 13.197], [5.263, 8.869, 7.724], [8.908, 3.079, 15.388], [9.208, 0.1, 11.248], [6.665, 4.502, 8.872], [3.866, 8.558, 11.462], [1.798, 2.929, 9.306], [0.81, 10.486, 6.186], [10.123, 1.37, 11.692], [8.231, 9.89, 6.319], [1.376, 8.061, 13.07], [6.689, 7.298, 11.942], [5.007, 3.821, 12.818], [1.168, 0.837, 11.712], [0.596, 0.721, 8.572], [6.049, 2.497, 12.714], [8.19, 0.538, 14.581], [3.448, 6.298, 5.711], [4.139, 8.991, 5.421], [7.864, 8.503, 12.082], [2.75, 0.86, 11.453], [6.344, 2.614, 11.063], [2.056, 1.378, 8.89], [2.5, 7.847, 11.883], [9.353, 8.27, 9.913], [2.021, 8.953, 14.236], [6.728, 6.742, 10.4], [0.325, 1.509, 17.045], [9.948, 4.174, 10.441], [3.217, 2.366, 11.792], [1.498, 8.148, 5.291], [10.365, 4.466, 8.879], [8.619, 2.025, 14.2], [6.758, 9.815, 5.66], [2.825, 8.132, 7.502], [5.792, 3.441, 9.771], [8.307, 6.558, 8.172], [2.994, 7.885, 5.894], [4.025, 8.249, 9.888], [2.954, 0.54, 9.888], [3.815, 3.884, 11.687], [8.932, 0.849, 6.711], [0.01, 8.634, 12.35], [9.318, 9.075, 5.393], [3.603, 5.219, 6.972], [0.397, 2.699, 6.963], [4.455, 2.186, 7.358], [5.073, 0.924, 6.521], [4.454, 4.255, 10.27], [0.376, 4.736, 11.62], [5.297, 2.321, 8.757], [10.45, 8.149, 7.501], [1.056, 3.74, 8.072], [5.263, 8.101, 12.138], [9.045, 8.014, 8.33], [8.076, 9.159, 7.752], [2.137, 5.141, 22.631], [3.559, 9.462, 16.942], [9.132, 5.141, 22.628], [9.336, 7.928, 17.102], [7.582, 4.207, 17.227], [3.817, 5.469, 18.568], [0.524, 6.716, 17.004], [7.55, -0.021, 18.531], [9.125, 2.331, 22.687], [2.131, -0.11, 22.637], [0.383, 1.182, 22.265], [0.387, -0.071, 20.682], [9.184, 2.749, 17.439], [9.139, 9.02, 21.168], [9.137, -0.108, 22.639], [0.382, 2.655, 20.879], [3.884, 6.43, 22.263], [1.387, 4.041, 14.119], [6.749, 6.558, 16.707], [5.634, 7.58, 22.69], [7.205, 5.617, 18.601], [5.63, -0.11, 22.624], [2.066, 7.952, 17.406], [7.392, -0.077, 20.681], [2.135, 3.768, 21.16], [9.264, 3.985, 19.092], [2.15, 4.014, 19.054], [2.925, 1.893, 15.623], [5.783, 3.05, 17.205], [5.625, 9.501, 18.842], [9.13, 3.766, 21.162], [7.37, 5.177, 20.681], [0.38, 5.35, 18.566], [3.764, 0.066, 18.62], [7.478, 2.902, 13.359], [5.627, 3.77, 21.164], [2.137, 2.333, 22.688], [9.013, 6.508, 18.518], [2.134, 7.583, 22.689], [0.406, 9.239, 17.045], [5.503, 6.72, 18.874], [2.095, 9.207, 19.048], [7.389, 7.901, 20.878], [2.102, 1.231, 18.764], [5.63, 5.138, 22.642], [9.163, 9.223, 19.002], [3.872, -0.079, 20.676], [0.45, 3.971, 17.142], [5.635, 9.012, 21.16], [5.627, 2.331, 22.688], [2.129, 6.556, 18.887], [3.885, 7.897, 20.87], [7.541, 9.163, 16.983], [3.879, 1.181, 22.257], [2.029, 2.664, 17.362], [3.881, 2.645, 20.863], [5.606, 4.12, 18.954], [7.384, 6.43, 22.265], [0.387, 7.901, 20.868], [0.389, 5.178, 20.676], [7.377, 2.651, 20.869], [0.349, 0.12, 18.538], [0.387, 6.434, 22.259], [2.136, 9.019, 21.162], [3.888, 5.174, 20.679], [5.479, 8.068, 17.118], [9.156, 1.219, 18.846], [4.551, 1.609, 17.803], [7.38, 1.184, 22.259], [9.139, 7.58, 22.691], [2.847, 5.01, 12.265], [7.221, 1.627, 17.397], [7.539, 5.157, 15.043], [5.454, 8.879, 15.25], [3.777, -0.129, 14.721], [7.505, 9.016, 14.531], [3.782, 6.887, 16.957], [5.318, 1.271, 13.426], [3.542, 3.826, 14.759], [5.769, 3.826, 15.398], [8.824, 7.434, 15.277], [3.675, 4.105, 17.023]]}, "notes_on_the_results": {"known_limit": "Where our DFT code holds a lanthanide's 4f shell in the core, it uses pslibrary's PAW files with an added f projector. That projector was set by agreement with VASP, so a repeat in VASP isn't wholly independent. "}, "run_times": ["melt and quench of 2 cells with the learned potential PET-MAD, 64 runs (154 atoms): 2,703 to 4,880 s each on 4 vCPUs (AMD EPYC).", "r²SCAN relaxation in VASP, 128 runs (154 atoms): 825 to 3,685 s each on 16 vCPUs (AMD EPYC, Intel Xeon).", "HSE06 single point in VASP, 4 runs (154 atoms): 1,452 to 1,565 s each on 16 vCPUs (AMD EPYC)."]}